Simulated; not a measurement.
{"formula": "P2O5", "space_group": "Fdd2", "property": "relaxed structure and formation energy", "method": {"name": "r²SCAN", "program": "dft", "known_error": "On oxides and halides in our tests, it missed measured formation enthalpies by 0.07 eV per atom and volumes by 1% on average. Its competing phases and elements may have used any of our builds. Put on one zero, their energies agreed within 0.13 meV per atom in nine of ten, but about one magnetic run in fifty ended in another state."}, "notes": ["The hull is built from a list of measured and predicted phases of these elements, in the same method. Most of those were relaxed by a learned potential and then loosely by DFT, which in a few left the potential's cell as it was.", "A label such as O1 counts that element's sites, in the structure's order.", "The formation energy is relative to black P (measured enthalpies usually start from red P or else from white P, which lies higher) and O₂ molecules.", "A real form can lie above another if it is made at high pressure or temperature. DFT can also misrank two forms, as r²SCAN puts rutile above anatase, and hcp Co above bcc.", "The gap in r²SCAN is typically 20 to 30% too narrow, by our tests."], "structure": {"cell": {"a": 8.137, "b": 16.367, "c": 5.321}, "sites": [["P", "16b", 0.0802, 0.0753, 0], ["O", "8a", 0, 0, 0.1431], ["O", "16b", 0.071, 0.3637, 0.4746], ["O", "16b", 0.0842, 0.3062, 0.0188]], "relaxed_in": "r²SCAN", "before_relaxation": {"source": "a calculated one from the Materials Project", "space_group": "P1", "cell": {"a": 4.937, "b": 4.937, "c": 8.746, "alpha": 100.27, "beta": 100.27, "gamma": 111.61}, "sites": [["P", "1a", 0, 0, 0], ["P", "1a", 0.0034, 0.6833, 0.6936], ["P", "1a", 0.095, 0.5984, 0.2007], ["P", "1a", 0.3894, 0.5788, 0.5013], ["O", "1a", 0.1371, 0.9713, 0.854], ["O", "1a", 0.1697, 0.3508, 0.0774], ["O", "1a", 0.19, 0.8692, 0.1239], ["O", "1a", 0.243, 0.2621, 0.464], ["O", "1a", 0.2696, 0.7791, 0.622], ["O", "1a", 0.3957, 0.7309, 0.3531], ["O", "1a", 0.6644, 0.8393, 0.9603], ["O", "1a", 0.7455, 0.751, 0.5827], ["O", "1a", 0.7977, 0.4803, 0.229], ["O", "1a", 0.8924, 0.3949, 0.7303]]}}, "values": {"formation_energy_eV_per_atom": -2.112, "energy_above_hull_meV_per_atom": 7, "cohesive_energy_eV_per_atom": 5.11, "band_gap_eV": 6.42, "gap_is_direct": true, "least_direct_gap_eV": 6.42, "density_g_per_cm3": 2.66, "volume_Å3_per_atom": 12.66, "magnetic_order": "none", "dimensions_of_bonding": 3, "is_polar": true, "nearest_neighbours_Å": {"P–O": 1.45}, "neighbours": {"P": "4 O (1 at 1.45, 1 at 1.57 and 2 at 1.59 Å)", "O1": "2 P at 1.59 Å (123° apart)", "O2": "2 P at 1.57 and 1.59 Å (135° apart)", "O3": "1 P at 1.45 Å"}, "lowest_mixture_of_other_formulas": [{"formula": "P4O9", "space_group": "R-3c", "share_of_atoms": 0.929, "formation_energy_eV_per_atom": -2.01, "structure_is_from": "the Materials Project"}, {"formula": "O2", "space_group": "C2/m", "share_of_atoms": 0.071, "formation_energy_eV_per_atom": -0.028, "structure_is_from": "the Materials Project"}], "energy_above_that_mixture_meV_per_atom": -243}, "measured": ["Measured at an unlisted temperature: a = 8.115 Å, b = 16.314 Å and c = 5.265 Å (Arbib et al., Journal of Solid State Chemistry 127, 350, 1996; COD 1544347). The relaxed volume is 1.7% larger. In the measured cell, the relaxed fractional coordinates put every atom within 0.02 Å of its measured place.", "Measured on P4O10 (amorphous): cohesive energy 1626.8 kcal/mol (298 K, thermochemical).", "Measured on P4O10 (phase not stated): cohesive energy 6734.3 kJ/mol (enthalpy of atomisation at 298.15 K).", "Measured: density 2.72 g/cm³ (O-form, orthorhombic).", "Measured: density 2.737 g/cm³ (R (orthorhombic), 300 K, pycnometry).", "Measured: density 2900 kg/m³ (three-dimensional framework form).", "Measured: formation enthalpy -3096 kJ/mol for P4O10 (orthorhombic, 298 K).", "Measured: formation enthalpy -3096 kJ/mol for P4O10, or -2.292 eV/atom (orthorhombic, 298 K).", "Measured on P2O5 (amorphous): optical gap 8.6 eV (UV absorption edge).", "Measured: volume 12.45 Å³/atom (diffraction)."], "notes_on_the_results": {"notes": ["DFT reaches this structure both by itself and after a learned potential has taken the relaxation's first steps. No distortion of lower symmetry was looked for, except any that an order of spins or orbitals brings, so the crystal may be unstable against one.", "The crystal's relaxation began in space group P1 with 14 atoms in the primitive cell, and ended within 0.03 Å of the higher symmetry of space group Fdd2.", "Through its 4 O, P shares corners with 3 P (P–O–P 123 to 135°).", "The crystal lies 7 meV per atom above another structure of this formula, a measured one (COD 2003536) in space group Pnma, whose strongest bonds, judged by their lengths, form layers. That structure has a formation energy of −2.118 eV per atom and 11.7 Å³ per atom, and is listed with 28 atoms in its primitive cell. On its own mesh of k-points, that structure's gap is 6.2 eV in r²SCAN.", "The relaxed crystal is itself among the listed phases, one from the Materials Project, and the Materials Project or the COD lists a sample in its space group.", "No moments survive from a start with parallel spins.", "The band gap is direct, at Γ."]}, "run_times": {"relaxation_and_ground_state": ["The learned potential PET-MAD, first guess at the structure, which DFT may not use (14 atoms): 15 s on 4 vCPUs (Intel Xeon).", "r²SCAN single point, 2 runs (14 atoms, spin-polarised): 11 s (75 k-points) and 15 s (60 k-points) on 16 vCPUs (Intel Xeon).", "r²SCAN relaxation, 3 runs (14 atoms): from 12 s (48 k-points, 7 steps) to 18 s (240 k-points, 2 steps) on 16 vCPUs (Intel Xeon), summing to 48 s.", "r²SCAN single point with band energies (14 atoms, 48 k-points, bands at 103 k-points): 11 s on 16 vCPUs (Intel Xeon).", "r²SCAN single point with band energies (14 atoms, 48 k-points, bands at 5 k-points): 17 s on 4 vCPUs (Intel Xeon).", "Together these used 25 vCPU-minutes."]}}